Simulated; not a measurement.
{"formula": "InWOF2", "space_group": "P4/mmm", "property": "band gap", "method": {"name": "HSE06, without phonons or spin–orbit coupling", "program": "dft", "known_error": "In our one test on a magnet of a 4d or 5d metal HSE06's gap was about 2 eV wider than the measured one, and in 44 magnetic insulators of 3d metals it missed by 0.7 eV on average."}, "notes": ["Whether the gap is direct is judged in the zone of the magnetic cell, which is twice as large as the crystal's primitive cell and folds its bands.", "Spin–orbit coupling, which is left out, may change this gap.", "An atomic sphere holds only a third to three quarters of a 4d or 5d ion's spin.", "The remaining notes are on the crystal's structure and ground state.", "The gap in r²SCAN+U may be too narrow, but a U on Mo or W can also open a gap in a crystal that is really a metal.", "The magnetic orders were compared without spin–orbit coupling, which is strong on W, and can change which is lowest.", "r²SCAN+U can choose the wrong magnetic order, or give one to a crystal that really has none."], "caution": "The crystal's structure or ground state is in some doubt; see the notes after the results.", "structure": {"cell": {"a": 4.263, "c": 4.13}, "sites": [["In", "1a", 0, 0, 0], ["W", "1d", 0.5, 0.5, 0.5], ["O", "1c", 0.5, 0.5, 0], ["F", "2e", 0, 0.5, 0.5]], "relaxed_in": "r²SCAN+U (U = 3 eV on W)", "starting_structure": "a calculated one from the Alexandria database"}, "values": {"band_gap_eV": 0.34, "gap_type": "indirect", "least_direct_gap_eV": 0.43, "band_gap_with_spin_orbit_eV": null, "sizes_of_the_largest_moments_within_atomic_spheres_μB": {"W": 1.33}}, "ground_state": {"method": "r²SCAN+U", "program": "dft", "energy_above_hull_meV_per_atom": 460, "band_gap_eV": 0.47, "band_gap_with_spin_orbit_eV": 0.42, "magnetic_order": "antiferromagnetic"}, "notes_on_the_results": {"notes": ["HSE06 with spin–orbit coupling isn't set up here for magnets. The change that the coupling makes in r²SCAN+U would leave a gap of 0.29 eV, but what it does to this partly filled shell there needn't hold in HSE06.", "The remaining notes are on the crystal's structure and ground state.", "The lowest calculated mixture of competing phases rests on the fitted energy of W, with which that metal's compounds are usually off by 0.1 eV for each of its atoms, and seldom by over 0.3. Alloys and other metal-rich compounds of W are left out in r²SCAN+U, and one of them might lower the mixture."]}, "run_times": {"this_property": ["HSE06 single point with band energies (10 atoms, 75 k-points, bands at 6 k-points, spin-polarised): 36 s on 16 vCPUs (Intel Xeon).", "PBEsol+U single point, 2 runs (10 atoms, 16 k-points, spin-polarised): 6 to 7 s each on 4 vCPUs (Intel Xeon).", "PBEsol+U search for the lowest filling of the orbitals (10 atoms, 16 k-points, spin-polarised, light settings): 10 s on 4 vCPUs (Intel Xeon).", "HSE06 single point (10 atoms, 75 k-points, spin-polarised): 17 s on 16 vCPUs (Intel Xeon).", "Together these used 16 vCPU-minutes."]}}